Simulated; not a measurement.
{"formula": "Sn4BiSbTe2", "space_group": "P2/m", "property": "Mössbauer parameters", "of": {"nucleus": "121Sb"}, "method": {"name": "r²SCAN+rVV10", "program": "dft", "known_error": "In our tests its isomer shifts missed 16 measured ones by 0.5 mm/s on average, and its quadrupole couplings missed 83 measured ones of various elements, three of them Sb's, by 10% in the median."}, "notes": ["The parameters are for atoms at rest. Velocities are for the γ ray of 37.13 keV. The coupling is eQVzz, for the ground level's tabulated quadrupole moment Q of −543 mb (Stone, IAEA, INDC(NDS)-0833, 2021).", "The isomer shift is against InSb, from the density at the nucleus by a straight line that is fitted to the measured shifts of 16 sites. In our tests that line put InSb itself at +0.47 mm/s, and not at zero. How well it ranks similar crystals hasn't been tested.", "Spin–orbit coupling is left out, which can move the gradients at and beside Sn, Bi, Sb and Te. In our tests it moved some heavy elements' by next to nothing, and Bi's in Bi₂Se₃ by over half."], "caution": "Some of these results are doubtful; see the notes after them.", "values": {"sites": {"Sb": {"isomer_shift_mm_per_s": -0.77, "quadrupole_coupling_mm_per_s": -1.31, "Vzz_1e21_V_per_m2": 2.99, "asymmetry": 0.46, "Vzz_axis": "at 48° to its shortest bond (to Sn)"}}}, "structure": {"cell": {"a": 7.658, "b": 4.343, "c": 7.719, "beta": 109.2}, "sites": [["Sn", "2m", 0.2566, 0, 0.7606], ["Sn", "2n", 0.253, 0.5, 0.242], ["Bi", "1a", 0, 0, 0], ["Sb", "1e", 0.5, 0.5, 0], ["Te", "1f", 0, 0.5, 0.5], ["Te", "1g", 0.5, 0, 0.5]], "relaxed_in": "r²SCAN+rVV10", "starting_structure": "a calculated one from the Alexandria database"}, "ground_state": {"method": "r²SCAN+rVV10", "program": "dft", "energy_above_hull_meV_per_atom": 63, "magnetic_order": "none"}, "notes_on_the_results": {"notes": ["At Sb, a coarser mesh of k-points changes the quadrupole coupling by 0.28 mm/s.", "By Löwdin's projections, Sb's valence shell holds 1.64 s and 3.43 p electrons, of which the p orbital along the axis of Vzz holds 1.13 electrons, and the two across it 1.15 each on average. These counts move charge from anions to cations, so they compare only between sites with like neighbours, and to about 0.03 electron. In our tests an imbalance of under 0.2 electron followed the gradient poorly. In a few test crystals an s electron was worth about −19 mm/s of shift, and a p electron +1."]}, "run_times": {"this_property": ["r²SCAN+rVV10 single point with electric field gradients, 2 runs (8 atoms): 19 s (784 k-points) and 34 s (1,620 k-points) on 16 vCPUs (AMD EPYC).", "r²SCAN+rVV10 single point (8 atoms, 384 k-points): 18 s on 16 vCPUs (AMD EPYC).", "Together these used 19 vCPU-minutes."]}}